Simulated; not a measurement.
{"formula": "HfRh2IrB", "space_group": "P4/mmm", "property": "Bader charges", "method": {"name": "r²SCAN, with Bader's analysis of the density", "program": "our DFT code", "known_error": "In our tests on over 100 crystals, our DFT code's and VASP's mean charges of an element differed by 0.01 e in the median, and by about 0.3 e at most, in perchlorates, where our DFT code's match a calculation with all the electrons."}, "notes": ["A Bader charge is not an oxidation state: in a salt it's usually smaller, and in an alloy it also counts how the atoms share the space.", "Our own script averages the atoms' charges, and gives any maximum of the density on a bond between two like atoms of a non-metal or metalloid to those atoms.", "Electrons between the atoms, as in an electride, count as an atom's unless the density has a maximum there.", "The values leave out spin–orbit coupling."], "values": {"mean_charges_e": {"Hf": 1.94, "Rh": -0.54, "Ir": -0.92, "B": 0.06}, "mean_basin_volumes_Å3": {"Hf": 12.7, "Rh": 16.2, "Ir": 18.7, "B": 5.7}}, "structure": {"cell": {"a": 4.112, "c": 4.105}, "sites": [["Hf", "1a", 0, 0, 0], ["Rh", "2e", 0, 0.5, 0.5], ["Ir", "1c", 0.5, 0.5, 0], ["B", "1d", 0.5, 0.5, 0.5]], "relaxed_in": "r²SCAN", "starting_structure": "a calculated one from the Alexandria database"}, "ground_state": {"method": "r²SCAN", "program": "our DFT code", "energy_above_hull_meV_per_atom": 84, "magnetic_order": "none"}, "run_times": {"this_property": ["Our DFT code, r²SCAN single point with Bader charges (5 atoms, 1,296 k-points): 22 s on 4 vCPUs (AMD EPYC)."]}}